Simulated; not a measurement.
{"step": "Al(N(CH3)2)(CH3)* → Al(CH3)* + N(CH3)2*", "face": "W(110)", "about": "Part of a network of reactions for the thermal atomic layer deposition of W on itself. The slab was cut from the crystal at rev-vdW-DF2's lattice (a = 3.172 Å), and is 6.7 Å thick, with its lowest 50% of atoms held. In rev-vdW-DF2's tests of this slab with Cl, CO and an adatom, a finer k-mesh than the energies' moved an energy of adsorption by up to 0.04 eV (2.1%), a wider cell (where the site was the same) by 0.010 eV (0.5%), and more held layers by 0.02 eV (0.8%), where the percentages are of those energies' mean size.", "method": "Plane-wave PAW DFT in our DFT code. rev-vdW-DF2 made the structures and vibrations, from starts that learned potentials proposed, and r²SCAN+rVV10, optB88-vdW and RPBE are single points on those structures. optB88-vdW is close kin to rev-vdW-DF2, so their agreement shows little, and RPBE has no dispersion, so it binds large fragments too weakly. A star marks what is adsorbed. Each fragment is alone in its cell on a clean face, where a film that grows is crowded and rough. Energies are electronic, with no zero-point energy unless they say so. The slab is W64, with its lowest 32 atoms held, in a cell of 1.14 nm² by 25 Å, with a dipole correction. Its k-mesh is 3×3 for structures and 3×3 for energies, which are extrapolated from a Gaussian smearing of 0.2 eV. Each energy had a search for lower electronic states. rev-vdW-DF2's also tested for a magnet, and the other methods have spin only where it found one. Wavenumbers are with the slab held still, so by the reduced mass the stretch of a bond to one of its atoms is too low, by up to about half where that atom is much the lighter. Reactants and products are each at their lowest found, and apart, from runs that aren't among those timed here. Atoms count as bonded within 1.22 times the sum of their covalent radii plus 0.1 Å, and hollows of different stacking aren't told apart.", "search": "The learned potential PET-MAD began 18 scans and 40 guesses with the bonds half made, and refined the lowest, which it also tried at 24 other places. Another learned potential climbed from 32 copies of the lowest tops. DFT tried 3 of the lowest paths, and a lower one may exist. Moves between sites and conformers are taken to be faster than the step. One calculator jumped between all these structures, which is the likely cause of any warning on its trajectory's energy.", "known_errors": ["Against 15 barriers of small molecules on Ru, Rh, Ir and NiAl, derived from measurements (three are those of functionals that match molecular beams, one of them RPBE), the mean absolute error was 0.41 eV (46% of the mean size) in rev-vdW-DF2, 0.50 (55%) in r²SCAN+rVV10, 0.35 (39%) in optB88-vdW and 0.16 (18%) in RPBE. On average rev-vdW-DF2 put the 7 from the gas 0.56 eV (77%) too low, the 5 splittings on the surface 0.29 eV (31%) too low and the 3 recombinations 0.28 eV (22%) too high. In rev-vdW-DF2, 29 differences between them of over 0.2 eV (0.87 on average) were 58% off, and 86% had the right sign. So rev-vdW-DF2 missed our pass mark (0.2 eV and 25%, with differences under 50% off and 85% right in sign). RPBE met it. Trends between faces are barely tested. No measured case had a halogen, a precursor or a large ligand, or was on Mo or a silicide.", "In all 26 whole reactions that were checked against tabulated enthalpies (of metal halides, carbonyls and RuO₄), all four methods put the way from the gaseous precursor to the film too far uphill, by a mean 1.6 to 1.9 eV a molecule (47% to 57% of the mean size). Their spread doesn't show this error, and how it's shared among the steps is unknown.", "A random 162 steps were searched again on PET-MAD alone, about three times as hard and from another seed. In rev-vdW-DF2 its top was over 0.1 eV lower (about 14% of a typical barrier) in 24, and that much higher in 11. Only 10 of the lower ones were converged saddles that lead to the products, and those were at most 0.5 eV lower.", "As a test of the program alone, VASP made r²SCAN+rVV10 single points on the same structures for 1099 steps of smaller fragments without spin. Its barriers differed from our DFT code's by a mean 0.004 eV (0.6% of their mean size), and by at most 0.03."], "outcome": "The top is a saddle that was converged on DFT's forces, with a negative curvature along its mode. DFT relaxations from its two sides gave the structures before and after it. Those could stop at 0.05 eV/Å, so either may be a shelf and no true minimum.", "top_above_the_reactants_eV": {"rev-vdW-DF2": 0.3, "r²SCAN+rVV10": 0.31, "optB88-vdW": 0.32, "RPBE": 0.29, "range": "0.03 eV, 10% of their mean size (0.02 eV without RPBE)"}, "reaction_energy_eV": {"rev-vdW-DF2": -0.23, "r²SCAN+rVV10": -0.27, "optB88-vdW": -0.17, "RPBE": -0.22, "range": "0.10 eV, 45% of their mean size (0.10 eV without RPBE)", "signs": "agree"}, "rates": {"about": "By transition-state theory, at kT/h over the highest in free energy of the top and the two sides, with no tunnelling, diffusion or count of equivalent paths. Where two fragments meet, a constant is per site, and is to be multiplied by both coverages. The adsorbate's atoms vibrate harmonically on a rigid slab, with imaginary modes and those under 50 cm⁻¹ raised to that, which understates the entropy of what is loosely bound.", "°C": [200, 300, 400], "forward": {"rev-vdW-DF2_zero_point_change_to_the_top_eV": -0.03, "rev-vdW-DF2_prefactor_over_the_top_at_300_°C_per_s": "2.7e+12", "log10_rate_constant_per_s": {"rev-vdW-DF2": [9.5, 10.1, 10.4], "r²SCAN+rVV10": [9.3, 9.9, 10.3], "optB88-vdW": [9.2, 9.8, 10.2], "RPBE": [9.7, 10.2, 10.5], "range": [0.5, 0.4, 0.3], "range_without_RPBE": [0.3, 0.3, 0.2]}}, "backward": {"rev-vdW-DF2_zero_point_change_to_the_top_eV": 0.01, "rev-vdW-DF2_prefactor_over_the_top_at_300_°C_per_s": "1.2e+12", "log10_rate_constant_per_s": {"rev-vdW-DF2": [6.4, 7.4, 8.1], "r²SCAN+rVV10": [5.8, 6.9, 7.6], "optB88-vdW": [6.7, 7.7, 8.3], "RPBE": [6.6, 7.6, 8.2], "range": [0.9, 0.8, 0.7], "range_without_RPBE": [0.9, 0.8, 0.7]}}}, "in_rev-vdW-DF2": {"apart": {"Al(N(CH3)2)(CH3)*": "Al to 4 W; N to 1 W", "Al(CH3)*": "Al to 4 W", "N(CH3)2*": "N to 2 W"}, "along_the_path": {"before": {"eV_against_the_top_on_the_structures_mesh": -0.3, "parting_Al1–N10_Å": 2.02, "bonded": "Al to 4 W; N to 1 W"}, "top": {"eV_against_the_top_on_the_structures_mesh": 0.0, "parting_Al1–N10_Å": 2.92, "bonded": "Al to 4 W; N to 1 W"}, "after": {"eV_against_the_top_on_the_structures_mesh": -0.52, "parting_Al1–N10_Å": 3.65, "bonded": "Al to 4 W; N to 2 W"}}, "at_the_top": {"bonds_to_the_slab_Å": {"Al1–W(s)": [2.64, 2.69, 2.95, 2.95], "N10–W(s)": [2.05]}, "own_bonds_Å": {"Al1–C2": 1.97, "C6–N10": 1.47, "N10–C11": 1.47}, "bader_charge_e": 0.32, "bader_charges_e": {"Al1": 1.46, "C2": -0.72, "C6": 0.29, "N10": -1.09, "C11": 0.3}, "work_function_eV": {"clean": 5.02, "with_it": 4.34}, "d_band_centre_of_the_bonded_atoms_when_clean_eV": 0.0, "largest_move_of_a_slab_atom_Å": 0.25, "wavenumbers_cm-1": "93i 68 80 84 109 123 148 156 176 229 233 265 294 327 510 622 623 637 911 990 1044 1095 1103 1159 1180 1362 1384 1391 1393 1398 1414 1423 1436 2825 2879 2907 2931 2933 2937 2967 3009 3015", "structure_Å": "Al1 0.00 0.00 2.07; C2 0.09 -0.07 4.03; H3 1.12 -0.33 4.33; H4 -0.58 -0.84 4.45; H5 -0.16 0.89 4.50; C6 -2.56 2.65 2.94; H7 -3.59 2.97 3.18; H8 -2.06 3.45 2.35; H9 -2.00 2.54 3.89; N10 -2.57 1.39 2.19; C11 -3.21 0.37 3.04; H12 -3.11 -0.63 2.59; H13 -4.28 0.60 3.19; H14 -2.73 0.35 4.04; W(s) 1.72 -1.28 0.04; W(s) 0.84 1.36 -0.02; W(s) -1.05 -1.34 -0.01; W(s) -1.94 1.25 0.24"}}, "run_times": ["a search for a fragment's poses with the learned potential PET-MAD (78 atoms): 377 s on 16 vCPUs (AMD EPYC).", "a search for a step's saddles with the learned potential PET-MAD (78 atoms): 778 s on 16 vCPUs (Intel Xeon).", "rev-vdW-DF2 search for a saddle and its ends in our DFT code, with the learned potential PET-MAD choosing the steps, 2 runs (78 atoms): 741 to 1,129 s each on 16 vCPUs (AMD EPYC).", "rev-vdW-DF2 relaxation of a slab in our DFT code (64 atoms): 78 s on 16 vCPUs (Intel Xeon).", "rev-vdW-DF2 single point on a slab in our DFT code, with a search for lower electronic states, 3 runs (64 to 78 atoms): 122 to 333 s each on 16 vCPUs (AMD EPYC, Intel Xeon).", "r²SCAN+rVV10 single point on a slab in our DFT code, with a search for lower electronic states, 2 runs (64 to 78 atoms): 151 to 179 s each on 16 vCPUs (AMD EPYC).", "optB88-vdW single point on a slab in our DFT code, with a search for lower electronic states, 2 runs (64 to 78 atoms): 45 to 58 s each on 16 vCPUs (AMD EPYC).", "RPBE single point on a slab in our DFT code, with a search for lower electronic states, 2 runs (64 to 78 atoms): 29 to 50 s each on 16 vCPUs (AMD EPYC).", "searches for saddles and their ends with a learned potential, and not DFT (78 atoms): 16 s on one shared H100.", "rev-vdW-DF2 force constants of an adsorbate by finite differences in our DFT code, 3 runs (78 atoms): 995 to 2,271 s each on 16 vCPUs (AMD EPYC, Intel Xeon)."]}